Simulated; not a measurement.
{"series": "A molecule breaks one of a surface atom's bonds (the etchant: X₂; the proton's relay: none; the surface: Si(100)-(2×1), with one X on each dimer atom; the site: 1; the bond: to *Ge (a back bond); the atom's end groups: X; the atom's bonds to the solid: 3; the atom's replaced neighbours: 1 Ge)", "what_changes": "the halogen X", "about": "These values are gathered from the members' own records, and the series may have further members that aren't given here. A pair of members is compared in the methods that have both. The methods disagree on it if two put it in opposite orders, each by more than any stated margin, and it's otherwise too close to tell if one is within that margin. Signs are counted likewise. A percentage is null where the mean size is within the margin. Agreement between methods doesn't show that they're right.", "quantities": [{"quantity": "the reaction energy, in eV", "methods_and_checks": ["Plane-wave PAW DFT on slabs in VASP 6.6.1, with no zero-point terms. A learned potential proposed the structures, r²SCAN+rVV10 converged them, and any other method is a single point on those. Where 17 saddles from the same search were set against experiments, mostly for small molecules on silicon and metals, r²SCAN+rVV10's energy from the gas was off by 0.38 eV on average (70% of their mean size), and too low in 16. Against seven measured activation energies of eliminations from silanes, halodisilanes and germanes in the gas, r²SCAN+rVV10 with zero-point terms was off by 0.18 eV on average (8%), and missed our mark on the changes between like reactions (0.28 eV off, or about 100% of their mean size). On those molecules ωB97M-V (7%) and CCSD(T) (5%) met our marks. The highest step of one atom's removal didn't predict the measured activation energies of eight whole etches of Si and SiO₂, and missed our mark. Three of those, all by halogens or their atoms, had a stage for which no path to a stable product was found, and the other five were off by 0.8 eV on average (about 80%). These checks, and any counts of repeated searches, are from calculations in our DFT code, another code. The quickest 26 of 28 steps that were searched afresh in both codes had the same sort of outcome, though in one a search found only a part of the path. Their r²SCAN+rVV10 barriers and other energies differed by a mean 0.018 eV (under 2%), and by at most 0.05 eV but for two reaction energies (0.13 and 0.28 eV), whose searches probably found different products. The other 2 weren't compared. RPBE has no dispersion term, so can put a state that dispersion binds, as it does a large adsorbed molecule, far too high. The methods' agreement is therefore also counted without it."], "members": [{"member": "F", "note": "Its own record lists a doubt. A search for the etchant's first reaction there has a record of its own.", "r²SCAN+rVV10": -6.52, "HSE06-D3(BJ)": -6.19, "rev-vdW-DF2": -6.14, "RPBE": -5.47}, {"member": "Cl", "note": "Its own record lists a doubt. A search for the etchant's first reaction there has a record of its own.", "r²SCAN+rVV10": -1.37, "HSE06-D3(BJ)": -1.23, "rev-vdW-DF2": -1.31, "RPBE": 0.12}], "agreement": {"margin": 0.03, "all methods but RPBE": {"on_each_member's_sign": {"agree": 2, "disagree": 0}, "on_each_pair's_order": {"agree": 1, "disagree": 0}}, "all methods": {"on_each_member's_sign": {"agree": 1, "disagree": 1}, "on_each_pair's_order": {"agree": 1, "disagree": 0}}, "HSE06-D3(BJ) against r²SCAN+rVV10": {"on_each_member's_sign": {"agree": 2, "disagree": 0}, "on_each_pair's_order": {"agree": 1, "disagree": 0}, "mean_difference": 0.235, "mean_absolute_difference_as_percent_of_the_mean_size": 6.0, "mean_absolute_difference_in_changes_between_members_as_percent_of_their_mean_size": 3.7}, "rev-vdW-DF2 against r²SCAN+rVV10": {"on_each_member's_sign": {"agree": 2, "disagree": 0}, "on_each_pair's_order": {"agree": 1, "disagree": 0}, "mean_difference": 0.22, "mean_absolute_difference_as_percent_of_the_mean_size": 5.6, "mean_absolute_difference_in_changes_between_members_as_percent_of_their_mean_size": 6.2}, "RPBE against r²SCAN+rVV10": {"on_each_member's_sign": {"agree": 1, "disagree": 1}, "on_each_pair's_order": {"agree": 1, "disagree": 0}, "mean_difference": 1.27, "mean_absolute_difference_as_percent_of_the_mean_size": 32.2, "mean_absolute_difference_in_changes_between_members_as_percent_of_their_mean_size": 8.5}}}]}